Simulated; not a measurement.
{"formula": "TlPaBr6", "space_group": "R-3", "property": "effective masses", "method": {"name": "r²SCAN+rVV10 without spin–orbit coupling or phonons, as the bare bands' conductivity masses, averaged over each edge's carriers at 300 K", "program": "The DFT code and BoltzTraP2 26.3.1"}, "notes": ["A carrier's mass is the harmonic mean over directions.", "The distance to the next band is the least at one k-point, among the states within 0.1 eV of the edge.", "A density-of-states mass gives the effective density of states at 300 K, and can lie under the conductivity mass where a band isn't parabolic.", "Values are capped at 50 mₑ. A heavier mass is only rough, and the interpolation's noise can make it far too light.", "In reality an actinide's 5f bands are much changed by spin–orbit coupling and by correlation, which are left out, so the figures for any edge that is made of them are only a rough guide.", "Coordinates of k are in the reciprocal axes of the conventional cell.", "The remaining notes are on the crystal's structure and ground state.", "Few compounds of Pa have been made, so a missing competing phase is likelier than usual.", "Where empty 5f levels set the gap, that in r²SCAN+rVV10 can be far narrower than a hybrid functional's, and we haven't tested it against measurement.", "With spin–orbit coupling a gap in r²SCAN+rVV10 is usually too narrow, so it needn't be nearer the real one than the gap without."], "caution": "Some of these results are doubtful; see the notes after them.", "values": {"electron_mass_mₑ": "over 50", "electron_masses_by_direction_mₑ": {"in the ab plane": "over 50", "along c": "over 50"}, "electron_density_of_states_mass_mₑ": 39, "effective_density_of_conduction_states_at_300_K_per_cm3": 6e+21, "conduction_bottom_at": "Γ", "distance_to_the_next_conduction_band_eV": 0.19, "hole_mass_mₑ": 2.7, "hole_masses_by_direction_mₑ": {"in the ab plane": 3.3, "along c": 1.9}, "hole_density_of_states_mass_mₑ": 4.8, "effective_density_of_valence_states_at_300_K_per_cm3": 2.7e+20, "valence_top_at": "Γ", "distance_to_the_next_valence_band_eV": 0.38}, "structure": {"cell": {"a": 7.151, "c": 19.772}, "sites": [["Tl", "3a", 0, 0, 0], ["Pa", "3b", 0, 0, 0.5], ["Br", "18f", -0.0015, 0.3867, 0.0885]], "relaxed_in": "r²SCAN+rVV10", "starting_structure": "a calculated one from the Alexandria database"}, "ground_state": {"method": "r²SCAN+rVV10", "program": "dft", "energy_above_hull_meV_per_atom": 0, "magnetic_order": "none"}, "notes_on_the_results": {"notes": ["Electrons, whose edge lies at Γ: 8000 mₑ in the ab plane and 5200 along c, with a harmonic mean of 6800. Their density-of-states mass, with all bands and valleys, is 38.7 mₑ. At the edge's own wavevector, the next band lies 0.19 eV higher. Among the states within 0.1 eV of the edge, that vertical distance is no smaller.", "With spin–orbit coupling the conduction bottom is at the zone-boundary point k = (0, 0.5, 1), so the electrons' masses may differ from these.", "With spin–orbit coupling the valence top is at a point near k = (0.17, −0.11, 0.03), so the holes' masses may differ from these."], "on_the_method": {"known_error": "We have no test on bands as narrow as its electrons', whose masses depend strongly on the functional, and whose real carriers often hop as small polarons."}}, "run_times": {"this_property": ["r²SCAN+rVV10 single point with band energies, 2 runs (8 atoms, 50 k-points): 6 s (bands at 1 k-point) and 8 s (bands at 40 k-points) on 4 vCPUs.", "r²SCAN+rVV10 single point with band energies, 3 runs (8 atoms, 50 k-points): from 8 s to 11 s (both of those: bands at 320 k-points) on 16 vCPUs (AMD EPYC), summing to 30 s.", "BoltzTraP2, band interpolation and Boltzmann transport (8 atoms, 7 bands, 289 irreducible k-points): 7 s on 4 vCPUs (Intel Xeon).", "Together these used 9.4 vCPU-minutes."]}}